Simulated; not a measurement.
{"formula": "Cu2CdSnSe4", "space_group": "I-42m", "property": "Bader charges", "method": {"name": "r²SCAN, with Bader's analysis of the density", "program": "our DFT code", "known_error": "In our tests on over 100 crystals, our DFT code's and VASP's mean charges of an element differed by 0.01 e in the median, and by about 0.3 e at most, in perchlorates, where our DFT code's match a calculation with all the electrons."}, "notes": ["A Bader charge is not an oxidation state: in a salt it's usually smaller, and in an alloy it also counts how the atoms share the space.", "Our own script averages the atoms' charges, and gives any maximum of the density on a bond between two like atoms of a non-metal or metalloid to those atoms.", "Electrons between the atoms, as in an electride, count as an atom's unless the density has a maximum there.", "The values leave out spin–orbit coupling.", "The remaining notes are on the crystal's structure and ground state.", "r²SCAN puts Cu's and Ag's filled d levels too high, so such a compound's gap is typically 0.6 to 1.1 eV too narrow, and can close."], "values": {"mean_charges_e": {"Cu": 0.42, "Cd": 0.79, "Sn": 1.21, "Se": -0.71}, "mean_basin_volumes_Å3": {"Cu": 15.6, "Cd": 21.9, "Sn": 22.2, "Se": 30.3}}, "structure": {"cell": {"a": 5.853, "c": 11.466}, "sites": [["Cu", "4d", 0, 0.5, 0.25], ["Cd", "2a", 0, 0, 0], ["Sn", "2b", 0, 0, 0.5], ["Se", "8i", 0.2441, 0.2441, 0.3595]], "relaxed_in": "r²SCAN", "starting_structure": "a measured one from the Crystallography Open Database"}, "ground_state": {"method": "r²SCAN", "program": "our DFT code", "energy_above_hull_meV_per_atom": 7, "magnetic_order": "none"}, "run_times": {"this_property": ["Our DFT code, r²SCAN single point with Bader charges (8 atoms, 432 k-points): 14 s on 4 vCPUs (AMD EPYC)."]}}